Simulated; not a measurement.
{"material": "amorphous SiO₂/largely crystalline HfO₂ with an oxide layer of 75% Nb and 25% Mo", "family": "dipole layers between amorphous silica and largely crystalline hafnia", "design": {"dopant": "Mo", "codopant": "Nb", "share": 75}, "added_cations_1e14_per_cm2": {"Mo": 1.81, "Nb": 5.44}, "method": "Learned potentials made this structure. NEP89 quenched the two films, and PET-MAD relaxed them, and then, with every mass set to 25 u, melted the middle of the stack at 5000 K, held it at 3200 K for 4.5 ps, cooled it to 1400 K in 9 ps and then to 100 K, and relaxed it. r²SCAN at 500 eV (PAW, Γ point, dipole correction) then relaxed it for up to 12 steps, towards 0.12 eV/Å. Atoms tagged 0 stayed where the potentials put them, and those tagged 2 moved as one body. The undoped stacks' and crystalline oxides' values were calculated beforehand in the DFT code, with the same PAW files. A threshold shift is the vacuum step of a blank, which is the same stack with a layer of HfO₂, less this stack's.", "check_against_measurements": "This method missed its check: for six elements, differences between mean shifts were 0.32 V off, where 0.25 was allowed and predicting no change gives 0.44. That supports a large change's direction, and not its size. The other quantities are unchecked. No measured shift was compared for Mo. No measured shift was compared for Nb.", "limits": "There is no silicon channel, gate metal or fixed charge, and the layer was put at the interface by hand. The potentials have no explicit long-range electrostatics. PET-MAD's energies favour large dipoles more than r²SCAN's do, so it probably exaggerates differences between layers. The slab's free faces can set its gap. The melt's height is fixed by an assumed volume for each oxide, which the added thickness mostly repeats.", "note": "This is one small glass. Its step scatters from glass to glass by 0.6 to 1.2 V, depending on the layer, so only the mean of many is a prediction. A state's shares are as the DFT code divides it among the atoms, and another division would give other shares.", "zero_of_the_shifts": "The blank only adds HfO₂ to HfO₂, which should shift nothing, yet its vacuum step lies 0.26 ± 0.05 V from that of the stack with no layer, for an unknown cause. So the zero of these shifts is unsure by about that much, and those from the blank were mostly more negative than the measured ones. This layer's mean shift is negative from the blank and positive from the stack with no layer, so the calculation doesn't show which way it moves a threshold.", "threshold_shift_of_all_cells_V": {"mean": -0.178, "standard_error": 0.065, "cells": 124, "mean_from_the_stack_with_no_layer": 0.084}, "r2SCAN": {"vacuum_step_hafnia_less_silica_eV": -1.482, "slab_gap_eV": 2.103, "highest_filled_state_shares": {"Si": 0.0, "O": 0.95, "Hf": 0.05, "Mo": 0.0, "Nb": 0.0}, "lowest_empty_state_shares": {"Si": 0.0, "O": 0.36, "Hf": 0.04, "Mo": 0.58, "Nb": 0.02}, "threshold_shift_V": -0.119, "largest_force_left_eV_per_angstrom": 0.087, "dopants": {"Mo": {"effective_coordination_number": 4.18, "oxygen_bond_angstrom": 1.834, "share_of_its_oxygens_on_Si": 0.0, "share_of_its_oxygens_on_Hf": 0.56}, "Nb": {"effective_coordination_number": 4.76, "oxygen_bond_angstrom": 1.932, "share_of_its_oxygens_on_Si": 0.12, "share_of_its_oxygens_on_Hf": 0.58}}, "Si_O_Si_bridges": 46, "oxygens_on_one_Si": 4, "O_O_bonds": 0}, "structure_from_the_learned_potentials": {"cell_angstrom": [10.5, 10.5, 30.0], "elements": "Si Si Si Si O Si O O O O O O O O Si O Si O O O O Si Si O Si O Si Si O Si O Si O O Si O O Si Si O Si O O O Si O Si O O O O O O O O Si O O O Si O O O O O O Si O O O Si O O O O Hf Hf Hf O O Hf O Hf O Hf O O Hf O O Hf Hf O O Hf Hf O O Hf Hf O O O O Hf O O Hf O Hf O O Hf O O O O O O O Hf O O O O Hf Hf O O O O O Hf Hf O O O O O O O O Hf Hf O O O O Mo O O O O Nb Nb O O O O O Nb Nb O O O O Nb O O O Nb O Mo", "tags": "10110101010010101001100110010000001010010001110011011111001011010101111012222222211112211112212111111122111221212121221211121121221112221212222211111111111111111111111111111", "positions_angstrom": [[5.892, 0.195, 13.204], [0.029, 0.477, 6.227], [4.315, 1.21, 10.89], [1.416, 1.096, 9.898], [0.359, 4.674, 5.587], [9.404, 2.567, 11.009], [9.82, 3.483, 7.61], [8.828, 1.219, 11.692], [0.684, 6.24, 7.797], [6.911, 10.05, 12.112], [0.181, 1.954, 5.575], [3.672, 9.9, 7.879], [10.184, 7.527, 10.039], [10.15, 7.222, 5.598], [4.426, 3.876, 9.533], [7.643, 7.976, 5.676], [10.3, 6.17, 9.145], [6.54, 6.491, 7.474], [8.519, 3.264, 5.307], [5.008, 0.084, 9.936], [1.209, 8.268, 12.088], [5.299, 6.483, 8.486], [2.772, 0.63, 7.277], [2.786, 0.941, 16.587], [8.35, 10.199, 11.394], [7.267, 3.893, 7.529], [9.726, 9.904, 8.748], [1.92, 5.007, 10.954], [4.418, 3.445, 7.978], [9.18, 8.419, 6.103], [9.658, 9.838, 5.427], [4.358, 3.107, 6.408], [4.987, 6.878, 5.396], [2.139, 1.494, 8.505], [10.275, 4.898, 12.859], [1.559, 10.446, 6.435], [5.22, 9.576, 14.159], [0.732, 6.16, 6.167], [6.57, 6.749, 5.886], [5.222, 8.0, 9.085], [3.713, 6.039, 6.058], [9.44, 8.628, 7.722], [3.912, 6.239, 7.662], [4.972, 2.627, 10.41], [4.266, 9.294, 9.298], [2.723, 6.399, 11.007], [8.556, 4.02, 8.484], [9.779, 0.637, 7.671], [4.704, 0.944, 12.415], [9.833, 6.406, 12.399], [2.232, 6.563, 5.666], [0.379, 2.212, 10.425], [5.311, 5.268, 9.59], [9.251, 9.015, 12.047], [8.445, 3.105, 9.807], [10.228, 7.798, 11.663], [7.074, 5.351, 5.236], [8.817, 5.601, 8.807], [9.431, 3.73, 12.123], [9.993, 3.36, 5.998], [0.565, 5.091, 10.074], [2.687, 1.066, 10.899], [3.708, 4.437, 5.71], [0.592, 10.178, 9.643], [3.584, 1.677, 6.319], [9.851, 4.802, 14.434], [7.146, 3.866, 5.904], [2.938, 4.038, 10.176], [3.186, 8.84, 10.43], [8.457, 9.991, 9.77], [2.709, 7.879, 11.643], [5.812, 2.971, 5.674], [2.588, 5.225, 19.5], [0.798, 6.696, 24.711], [7.801, 6.696, 24.704], [4.301, 0.077, 23.234], [6.05, 2.742, 24.334], [7.8, 0.079, 23.235], [6.05, 4.212, 22.942], [9.553, 6.741, 22.749], [9.55, 2.741, 24.341], [4.318, 0.417, 21.207], [6.016, 1.614, 20.65], [7.858, 0.327, 20.886], [2.676, 1.493, 20.627], [6.052, 6.74, 22.748], [9.551, 4.213, 22.95], [0.63, 4.514, 19.308], [6.718, 4.306, 14.584], [4.237, 8.04, 20.549], [7.623, 9.608, 19.193], [7.801, 5.327, 23.231], [7.796, 3.889, 24.762], [0.664, 5.702, 21.061], [0.801, 5.329, 23.237], [7.775, 4.34, 19.443], [4.013, 4.571, 17.394], [0.912, 8.263, 20.688], [5.837, 2.612, 15.4], [2.696, 3.054, 16.799], [9.463, 3.108, 18.737], [4.299, 9.3, 16.722], [2.547, 1.493, 22.752], [2.549, 9.465, 22.95], [9.693, 1.76, 20.6], [0.832, 0.379, 21.111], [10.384, 0.714, 18.901], [0.798, 0.079, 23.237], [6.052, 1.489, 22.751], [5.877, 6.997, 20.725], [2.547, 6.744, 22.753], [2.677, 6.985, 15.727], [4.3, 5.328, 23.233], [1.939, 7.459, 18.628], [4.302, 6.694, 24.707], [7.829, 5.584, 21.109], [9.55, 9.464, 22.945], [4.301, 3.887, 24.76], [0.971, 9.445, 17.439], [6.051, 9.462, 22.944], [4.418, 4.197, 19.47], [7.582, 8.097, 20.648], [0.899, 2.921, 20.539], [0.8, 1.447, 24.712], [7.956, 2.845, 20.844], [9.502, 7.118, 20.632], [2.55, 2.741, 24.337], [7.386, 4.9, 17.325], [7.799, 9.138, 24.762], [0.797, 9.139, 24.762], [3.153, 2.484, 18.736], [4.396, 5.526, 21.145], [2.557, 6.978, 20.627], [2.549, 7.992, 24.338], [4.301, 9.136, 24.761], [0.801, 3.889, 24.764], [1.359, 1.406, 14.092], [7.801, 1.446, 24.711], [2.217, 9.488, 14.929], [4.3, 1.445, 24.706], [2.55, 4.214, 22.948], [9.55, 1.492, 22.755], [6.051, 7.99, 24.334], [9.549, 7.99, 24.335], [4.471, 6.981, 17.855], [3.952, 3.015, 15.225], [1.415, 4.701, 17.345], [4.283, 2.842, 20.954], [0.841, 9.591, 19.13], [9.539, 8.775, 19.258], [7.781, 6.617, 15.686], [5.302, 7.121, 15.474], [3.587, 7.85, 13.012], [9.392, 1.676, 17.086], [8.205, 4.855, 15.46], [1.354, 4.664, 12.457], [5.339, 1.476, 16.972], [2.658, 10.396, 19.198], [6.122, 3.064, 19.178], [9.474, 5.716, 19.146], [2.778, 6.272, 17.414], [6.265, 6.61, 17.153], [6.539, 1.315, 14.158], [9.957, 0.288, 15.779], [8.126, 0.537, 17.854], [6.971, 8.063, 17.962], [3.991, 8.283, 14.83], [8.241, 2.801, 16.137], [6.075, 5.671, 19.168], [0.735, 2.237, 16.632], [4.256, 0.21, 17.789], [5.736, 0.059, 19.159], [1.294, 0.436, 15.458]]}, "structure_after_r2SCAN": {"cell_angstrom": [10.5, 10.5, 30.0], "elements": "Si Si Si Si O Si O O O O O O O O Si O Si O O O O Si Si O Si O Si Si O Si O Si O O Si O O Si Si O Si O O O Si O Si O O O O O O O O Si O O O Si O O O O O O Si O O O Si O O O O Hf Hf Hf O O Hf O Hf O Hf O O Hf O O Hf Hf O O Hf Hf O O Hf Hf O O O O Hf O O Hf O Hf O O Hf O O O O O O O Hf O O O O Hf Hf O O O O O Hf Hf O O O O O O O O Hf Hf O O O O Mo O O O O Nb Nb O O O O O Nb Nb O O O O Nb O O O Nb O Mo", "tags": "10110101010010101001100110010000001010010001110011011111001011010101111012222222211112211112212111111122111221212121221211121121221112221212222211111111111111111111111111111", "positions_angstrom": [[6.022, 0.259, 13.114], [0.029, 0.477, 6.227], [4.338, 1.218, 10.875], [1.434, 1.097, 9.901], [0.359, 4.674, 5.587], [9.456, 2.588, 11.008], [9.82, 3.483, 7.61], [8.909, 1.222, 11.678], [0.684, 6.24, 7.797], [6.972, 10.044, 12.021], [0.181, 1.954, 5.575], [3.672, 9.9, 7.879], [10.228, 7.547, 10.023], [10.15, 7.222, 5.598], [4.461, 3.878, 9.52], [7.643, 7.976, 5.676], [10.304, 6.176, 9.141], [6.54, 6.491, 7.474], [8.519, 3.264, 5.307], [5.029, 0.1, 9.912], [1.296, 8.228, 12.104], [5.299, 6.483, 8.486], [2.772, 0.63, 7.277], [3.203, 1.008, 16.455], [8.43, 10.205, 11.372], [7.267, 3.893, 7.529], [9.726, 9.904, 8.748], [1.991, 5.037, 10.89], [4.418, 3.445, 7.978], [9.18, 8.419, 6.103], [9.658, 9.838, 5.427], [4.358, 3.107, 6.408], [4.987, 6.878, 5.396], [2.139, 1.494, 8.505], [10.422, 4.918, 12.802], [1.559, 10.446, 6.435], [5.461, 9.649, 14.135], [0.732, 6.16, 6.167], [6.57, 6.749, 5.886], [5.228, 8.003, 9.082], [3.713, 6.039, 6.058], [9.44, 8.628, 7.722], [3.912, 6.239, 7.662], [4.995, 2.639, 10.414], [4.287, 9.307, 9.284], [2.804, 6.421, 10.946], [8.556, 4.02, 8.484], [9.779, 0.637, 7.671], [4.757, 0.937, 12.392], [9.901, 6.404, 12.358], [2.232, 6.563, 5.666], [0.419, 2.24, 10.405], [5.345, 5.266, 9.584], [9.346, 9.038, 12.03], [8.468, 3.13, 9.83], [10.307, 7.807, 11.647], [7.074, 5.351, 5.236], [8.817, 5.601, 8.807], [9.535, 3.734, 12.144], [9.993, 3.36, 5.998], [0.596, 5.118, 10.072], [2.711, 1.072, 10.898], [3.708, 4.437, 5.71], [0.591, 10.189, 9.651], [3.584, 1.677, 6.319], [10.169, 4.861, 14.408], [7.146, 3.866, 5.904], [2.962, 4.045, 10.108], [3.198, 8.879, 10.413], [8.465, 9.991, 9.757], [2.8, 7.884, 11.62], [5.812, 2.971, 5.674], [3.03, 5.297, 19.38], [1.256, 6.85, 24.573], [8.26, 6.849, 24.566], [4.76, 0.23, 23.095], [6.509, 2.895, 24.196], [8.259, 0.232, 23.097], [6.509, 4.366, 22.803], [10.011, 6.894, 22.61], [10.008, 2.895, 24.202], [4.762, 0.549, 21.056], [6.451, 1.746, 20.511], [8.321, 0.47, 20.734], [3.121, 1.619, 20.491], [6.51, 6.893, 22.61], [10.01, 4.366, 22.812], [1.058, 4.633, 19.179], [7.035, 4.414, 14.454], [4.672, 8.167, 20.382], [8.054, 9.73, 19.067], [8.26, 5.48, 23.092], [8.255, 4.043, 24.623], [1.11, 5.842, 20.918], [1.259, 5.482, 23.098], [8.223, 4.466, 19.315], [4.438, 4.63, 17.256], [1.368, 8.416, 20.563], [6.163, 2.714, 15.231], [3.116, 3.11, 16.675], [9.882, 3.228, 18.599], [4.669, 9.368, 16.656], [3.006, 1.646, 22.613], [3.008, 9.618, 22.812], [10.119, 1.896, 20.476], [1.276, 0.515, 20.972], [10.785, 0.829, 18.781], [1.257, 0.233, 23.098], [6.511, 1.643, 22.612], [6.316, 7.133, 20.588], [3.005, 6.897, 22.614], [2.968, 7.033, 15.628], [4.759, 5.481, 23.094], [2.299, 7.478, 18.508], [4.761, 6.847, 24.568], [8.282, 5.732, 20.967], [10.008, 9.617, 22.806], [4.76, 4.04, 24.621], [1.387, 9.558, 17.344], [6.51, 9.615, 22.806], [4.867, 4.319, 19.324], [8.015, 8.239, 20.524], [1.339, 3.041, 20.385], [1.258, 1.6, 24.573], [8.41, 3.001, 20.729], [9.941, 7.242, 20.492], [3.009, 2.894, 24.198], [7.767, 5.015, 17.208], [8.258, 9.291, 24.623], [1.256, 9.292, 24.624], [3.627, 2.536, 18.603], [4.84, 5.669, 21.004], [3.008, 7.086, 20.485], [3.008, 8.145, 24.2], [4.76, 9.29, 24.622], [1.259, 4.043, 24.626], [1.791, 1.458, 13.973], [8.259, 1.6, 24.572], [2.567, 9.536, 14.856], [4.758, 1.598, 24.567], [3.009, 4.367, 22.809], [10.008, 1.646, 22.616], [6.509, 8.143, 24.196], [10.008, 8.144, 24.196], [4.836, 7.036, 17.762], [4.29, 3.102, 15.054], [1.837, 4.739, 17.234], [4.726, 2.98, 20.815], [1.246, 9.733, 19.029], [9.969, 8.865, 19.114], [8.083, 6.739, 15.556], [5.602, 7.181, 15.376], [3.773, 7.884, 12.926], [9.785, 1.795, 16.937], [8.504, 4.965, 15.356], [1.486, 4.681, 12.401], [5.725, 1.579, 16.814], [3.057, 10.502, 19.075], [6.576, 3.186, 19.052], [9.91, 5.844, 19.004], [3.149, 6.319, 17.301], [6.634, 6.732, 17.048], [6.76, 1.416, 13.95], [10.341, 0.407, 15.641], [8.558, 0.634, 17.701], [7.318, 8.196, 17.862], [4.263, 8.318, 14.73], [8.624, 2.916, 16.0], [6.513, 5.794, 19.045], [1.153, 2.297, 16.53], [4.672, 0.303, 17.679], [6.195, 0.203, 19.024], [1.688, 0.521, 15.356]]}, "run_times": ["melt and quench of 2 cells with the learned potential PET-MAD, 64 runs (173 atoms): 2,499 to 8,274 s each on 4 vCPUs (AMD EPYC, Intel Xeon).", "r²SCAN relaxation, 127 runs (173 atoms): 129 to 1,338 s each on 16 vCPUs (AMD EPYC, Intel Xeon).", "HSE06 single point, 4 runs (173 atoms): 445 to 1,099 s each on 16 vCPUs (AMD EPYC, Intel Xeon)."]}